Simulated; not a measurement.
{"formula": "ZrV4B2", "space_group": "Cmmm", "property": "optical response and colour of a metal", "method": {"name": "r²SCAN", "program": "dft", "known_error": "In our tests on 21 metals, its reflectance near 633 nm missed the measured one by 4 percentage points in the median, but by 19 to 28 in copper, TiN and AuAl₂, and in an earlier test by 38 in VN."}, "notes": ["The spectrum is that of independent particles, without local fields or spin–orbit coupling. The free electrons' damping isn't calculated, but taken as 0.1 eV. The transitions between bands are smeared by 0.1 eV, and their lifetimes, which would smooth peaks and dips, are left out.", "A reflectance is a flat surface's at normal incidence, and the colour is that of its mirror reflection in daylight. They and ε are means over polarisations. The film is free-standing and has that mean ε, and the sunlight is AM1.5G. The sphere is far smaller than the wavelength, and a value for a range is a mean over photon energy.", "These are the figures of the magnetic order that is given, and can change much with that order. The plasma energy and colour can be far off if the moments are false.", "The lowest plasmon is taken as the first energy at which ε₁ rises through zero with an ε₂ under 2, or under 5 if that zero is sharp. The strongest peak of energy loss can lie far higher. Over 8 eV ε₁ often grazes zero, so the plasmon can be many eV wide, and another zero could have counted. Its energy hasn't been tested against measurement."], "caution": "The crystal's structure or ground state is in some doubt; see the notes after the results.", "structure": {"cell": {"a": 3.443, "b": 14.488, "c": 3.409}, "sites": [["Zr", "2a", 0, 0, 0], ["V", "4i", 0, 0.3287, 0], ["V", "4j", 0, 0.1705, 0.5], ["B", "4j", 0, 0.4386, 0.5]], "relaxed_in": "r²SCAN", "starting_structure": "a calculated one from the Alexandria database"}, "values": {"unscreened_plasma_energy_of_free_electrons_eV": 4.04, "least_unscreened_plasma_energy_over_polarisations_eV": 3.57, "polarisation_of_plasmon_and_onset": "along c", "lowest_plasmon_eV": 20.14, "interband_onset_eV": null, "reflectance_percent": {"450 nm": 55, "550 nm": 54, "633 nm": 52, "650 nm": 53}, "permittivity_at_633_nm": {"ε1": 3.0, "ε2": 21}, "interband_ε2": {"0.5 eV": 127, "0.75 eV": 69, "1 eV": 41, "1.25 eV": 29, "1.5 eV": 24, "2 eV": 21, "3 eV": 21, "5 eV": 10}, "colour_CIELAB": {"L*": 78, "a*": -1, "b*": -1, "C*": 1}, "sunlight_absorbed_by_an_opaque_piece_percent": 39, "daylight_through_a_10_nm_film_percent": 19, "width_of_hyperbolic_range_eV": 0.0, "absorption_of_a_small_sphere_in_water_um2_per_um3": {"400 to 700 nm": 11, "700 to 1350 nm": 5.0}, "mean_interband_ε2_from_800_to_2500_nm": 51}, "ground_state": {"method": "r²SCAN", "program": "dft", "energy_above_hull_meV_per_atom": 90, "magnetic_order": "antiferromagnetic", "kind_of_order_is_decided_in_this_method": false}, "notes_on_the_results": {"notes": ["The free electrons' plasma energy is 4.04 eV (4.2 along a, 3.6 along b and 4.4 along c). The plasmon is given for light polarised along c, where the crystal conducts best. That polarisation's ε₁ first rises through zero at 1.79 eV, but with an ε₂ of 21 that is too damped to count as a plasmon. The lowest zero that is sharp, or has little loss, is the plasmon at 20.14 eV.", "For light polarised along c, the ε₂ of the transitions between bands is already over 1 at 0.3 eV, the lowest energy that is looked at, so no onset is given. A clear window, in which it stays under 1 just above the plasmon, is looked for only where the plasmon lies under 5 eV.", "At 633 nm, depending on the polarisation, it reflects 50% along a, 56% along b and 51% along c, a contrast of 6 points.", "The absorption of a small sphere of it in water has no strong, clear peak between 0.5 and 5 eV, but rises to 51 μm² per μm³ by 5 eV. The sphere's plasmon needs ε₁ near −3.5 and a small ε₂.", "From 2.16 eV to 3.18 eV, ε₁ is negative for one polarisation and positive for another, and that is the widest of several such stretches. But to count as hyperbolic it has to be larger in size than ε₂ in both, and no such range is 0.05 eV wide. Within that stretch it comes nearest at 2.76 eV, where ε is 2.6 + 24i along a, −2.9 + 20i along b and 3.3 + 23i along c.", "The remaining notes are on the crystal's structure and ground state.", "The magnetic order is undecided, since the lowest states are too close to rank with confidence. DFT often gives a metal weak moments that the real one lacks, so this one's may not be real."]}, "run_times": {"this_property": ["r²SCAN single point with independent-particle optics (7 atoms, 1,024 k-points, 256-point k-mesh for the optics, 90 bands, k·p interpolation between the k-points, spin-polarised): 45 s on 16 vCPUs (Intel Xeon)."]}}